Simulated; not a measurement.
{"formula": "CuAl2", "space_group": "I4/mcm", "property": "orbital make-up of the electronic states", "method": {"name": "r²SCAN, with Löwdin's projections of the states", "program": "our DFT code", "known_error": "In our tests on 61 crystals, our DFT code and VASP agreed within 0.05 eV on a centre and 1 point on a share nine times in ten, but another choice of orbitals often changes a share by 10 to 60% of itself, and typically moves a centre by 0.1 eV, or by 0.3 for an early metal's d and 0.7 for a metal's p."}, "notes": ["Our DFT code projects the states on free atoms' orbitals, made orthogonal by Löwdin's method, and our own script averages over energy, so counts and shares are approximate.", "A shell's centre is the mean energy of the middle 80% of its filled states, over all its element's atoms, and its marks are the means around their 10% and 90% points. Its count includes its share of the bonds, so a formally empty shell has one too.", "Energies are from the Fermi level, and states are counted down to −12 eV, or −17 for Al 3p. A shell may have gaps between its marks, so its centre is a mean and needn't be a level. Weight in a distant band can pull a mark far out, and the centre too.", "Densities of states are of both spins, and are converged to about 5%, except beside narrow peaks and in dips. Those at the Fermi level are averaged over about 0.1 eV, so beside a steep edge they take in its tail.", "The rest of the states lies in shells that aren't named, such as most elements' outer s, or in no orbital, as between the atoms. Most metals' empty p shells aren't projected on, so their neighbours' counts and shares take in part of that weight.", "The remaining notes are on the crystal's structure and ground state.", "A real form can lie above another if it is made at high pressure or temperature. DFT can also misrank two forms, as r²SCAN puts rutile above anatase, and hcp Co above bcc."], "structure": {"cell": {"a": 5.997, "c": 4.805}, "sites": [["Cu", "4a", 0, 0, 0.25], ["Al", "8h", 0.1593, 0.6593, 0]], "relaxed_in": "r²SCAN", "starting_structure": "a measured one from the Crystallography Open Database"}, "values": {"filled_shells": {"Cu 3d": {"electrons_per_atom": 9.7, "centre_eV": -4.31, "lower_mark_eV": -5.5, "upper_mark_eV": -3.1}, "Al 3p": {"electrons_per_atom": 2.2, "centre_eV": -4.21, "lower_mark_eV": -8.6, "upper_mark_eV": -0.7}}, "states_at_the_fermi_level_per_eV_per_atom": 0.32, "mean_states_per_eV_per_atom_in_ranges_from_the_fermi_level": {"−1.5 to 0 eV": 0.34, "−0.3 to 0 eV": 0.35, "0 to 0.3 eV": 0.28, "0 to 1.5 eV": 0.26}, "shares_at_the_fermi_level_percent": {"Al 3p": 56, "Cu 3d": 9, "the rest": 34}, "states_at_the_fermi_level_per_eV_per_atom_of_its_element": {"Cu 3d": 0.091, "Al 3p": 0.27}}, "ground_state": {"method": "r²SCAN", "program": "our DFT code", "energy_above_hull_meV_per_atom": 52, "magnetic_order": "none"}, "notes_on_the_results": {"notes": ["Within 1.5 eV of the Fermi level the density of states, per eV and atom and averaged over about 0.1 eV, is highest (0.40) at −0.60 eV. Within 1.5 eV of the Fermi level it is lowest (0.24) at +0.95 eV.", "The remaining notes are on the crystal's structure and ground state.", "The crystal lies 52 meV per atom above another structure of this formula, one from the Materials Project in space group Fm-3m."]}, "run_times": {"this_property": ["Our DFT code, r²SCAN single point with density of states (6 atoms, 10×10×10 k-mesh, 18×18×18 k-mesh for the density of states): 8 s on 16 vCPUs (Intel Xeon)."]}}